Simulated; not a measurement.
{"formula": "ZrCoRu2B", "space_group": "P4/mmm", "property": "barrier to an atom's migration", "of": {"atom": "Ru", "mechanism": "interstitial", "path": "the easiest"}, "method": {"name": "r²SCAN in a supercell, on paths from nudged elastic bands in the learned potential PET-OMat", "program": "The DFT code, with UPET 0.3.1 and ASE 3.30 for the paths", "known_error": ""}, "notes": ["The barrier is the least energy, above the lowest form of one isolated interstitial, at which the hops that were found join into an endless path. The energy to make the interstitial, its binding to other defects, and zero-point motion are left out.", "The supercell has 80 atoms and repeats every 11.3 Å, with the crystal's lattice held. The interstitial is neutral, since the crystal is a metal.", "The potential's own figures and the hops' lengths come from structures that the learned potential PET-OMat relaxed and DFT didn't. The potential was trained on PBE.", "Within one search, any second potential only recalculates the energies, with no atom moved, and its figures aren't given here.", "The search follows a limited number of forms and hops, and can miss a lower path.", "Fixed settings of the search for hops, unless a run says otherwise: BFGS relaxes the defect's forms to 0.015 eV/Å or for 150 steps, whichever comes first. Each hop is first relaxed halfway along, in up to 5 of the roomiest ways past the atoms in between. Only hops that may bear on a barrier, and a few more, get a band, by one of those ways. Another way gets one only if its middle lies below that band's top, so a lower way can be missed. A band starts with 5 to 9 images between its ends, and has springs of 1 eV/Å² and the improved tangent. FIRE moves it to 0.3 eV/Å or for 25 steps, and then, with its top image climbing and looser limits for the others, to 0.04 eV/Å or for 80 steps. A band that passes a resting place is split there. A top image that hasn't settled is then moved on its own, by BFGS. A hop is given up if its ends relax to other places, if over 0.12 eV/Å is left on its top image, or if an atom jumps over 2.2 Å between images. In a larger cell BFGS relaxes each form and saddle to 0.01 eV/Å or for 110 steps, with a saddle kept from moving along its unstable mode, or along its band if none is found. It counts as lost there if its fastest atom's distance to one of its 4 nearest neighbours changes by over 0.3 Å. Any band still running 120 minutes into the search is stopped, and so is any relaxation at 180 minutes.", "Fixed settings of the denser bands in PET-OMat: up to 12 hops that still have no saddle, and may decide the easiest path or the barrier that was asked for, get such bands from two starts, and keep the lower. Those have 7 to 35 images between their ends, whatever number the run has set, and springs of 5 eV/Å². FIRE moves them whole for up to 250 steps, and only then do their top images climb, by BFGS. They are given up 220 minutes into the search, and in this potential the search's other two limits on time are 180 minutes longer than usual.", "Fixed settings of DFT's correction of a hop: it takes up to 10 quasi-Newton steps, which start from the potential's force constants and move no atom over 0.2 Å. They end once the next is predicted to change the energy by under 0.02 eV, or 0.06 after the last that is allowed, and that change is added. A saddle whose first forces reach 0.15 eV/Å (rms) is also tested by a step off it, if any step is left.", "The remaining notes are on the crystal's structure and ground state.", "r²SCAN puts the magnetic metals Cr, Fe and Co too low in energy beside many of their compounds, so one that has been made can seem unstable, most of all where that element is among its competing phases.", "r²SCAN can give a metal moments that are too large, or that the real one lacks, and can choose the wrong order."], "caution": "Some of these results are doubtful; see the notes after them.", "values": {"barrier_eV": 1.04, "path_crosses_the_crystal": "in all three directions", "hops_calculated_in_DFT": [{"between": "form A and form B", "atoms_move_by_Å": [1.39, 1.13], "saddle_above_the_lowest_form_eV": 1.04}], "energy_above_the_lowest_form_eV": {"form A": 0.0, "form B": 0.95}, "neighbours_of_the_atom_that_moves_farthest": {"at_the_limiting_saddle": "2 Ru at 2.28 to 2.63 Å, 2 B at 2.29 to 2.41 Å, 2 Zr at 2.37 to 2.56 Å and 2 Co at 2.38 to 2.46 Å", "nearest_other_atom_there": "Ru at 2.96 Å"}, "by_the_learned_potential_alone": {"barrier_without_size_correction_eV": null, "energies_along_the_limiting_hop_without_size_correction_eV": [0.0, 0.06, 0.29, 0.57, 0.73, 0.65, 0.59], "limiting_hop_bows_by_Å": 0.3}}, "structure": {"cell": {"a": 4.127, "c": 3.865}, "sites": [["Zr", "1a", 0, 0, 0], ["Co", "1c", 0.5, 0.5, 0], ["Ru", "2e", 0, 0.5, 0.5], ["B", "1d", 0.5, 0.5, 0.5]], "relaxed_in": "r²SCAN", "starting_structure": "a calculated one from the Alexandria database"}, "ground_state": {"method": "r²SCAN", "program": "dft", "energy_above_hull_meV_per_atom": 49, "magnetic_order": "antiferromagnetic"}, "notes_on_the_results": {"notes": ["As the potential relaxes it in this supercell, without DFT, the interstitial can rest in several forms. Form A is at (0.28, 0.50, 0.00), with 2 B at 2.15 Å, 1 Co at 2.19 Å and 2 Ru at 2.45 Å (1 atom of Co has moved 1.3 Å). Form B, which is 0.58 eV higher, is a pair of Ru atoms 2.27 Å apart, in place of one on a site of Ru.", "The barrier isn't corrected for the strain between the defect and its periodic copies, which is often worth 0.1 eV. The potential's correction, from a cell of 320 atoms (16.5 Å), wasn't applied, since the potential misses r²SCAN's energy for a form or saddle here by over 0.2 eV. With the larger cell's energies, the potential's own barrier would go from 0.73 to 0.60 eV. No elastic band was run there, and its forms and saddles were only relaxed again, so one of them may have turned into another.", "The supercell's net moment is 0.4 μB with the interstitial at rest, and 0.6 at the saddle. Each was started from one pattern of spins, and other states of the spins or orbitals, which weren't searched, could shift the barrier.", "On the potential's interstitial and saddle, r²SCAN found forces of 0.15 eV/Å (rms). Relaxing them in r²SCAN moved atoms by up to 0.21 Å. That took 1 step for the interstitial and 2 steps for the saddle.", "Of 5 candidate hops, the potential has a finished band for 2. The search dropped 3 of the 5 beforehand, for lying over about 5 eV halfway or for sliding to another resting place. With no correction for the cell's size, it has the limiting hop's top at 0.73 eV. The lowest hop that this calculation left to the potential is one from form A to form A, of 1.31 Å along ⟨110⟩, with its top at 0.73 eV.", "Joining hops into one network in all three directions takes 1.04 eV, by a calculation that rests partly on structures which only the potential relaxed.", "The potential's own barrier has no value, since the interstitial's forms shift against each other by 0.17 eV between supercells of 80 and 320 atoms. Taken as they stand, its energies give 0.73 eV in this supercell. PET-OMat takes no spins as input, and learned mostly from parallel ones."]}, "run_times": {"this_property": ["The learned potential PET-OMat, relaxations and nudged elastic bands for an interstitial's hops, then single points of the smaller cell in MACE-MPA-0 (81 atoms, at least 2 paths, minima and saddles relaxed again with 321 atoms): 3.9 min on 16 vCPUs (AMD EPYC).", "The learned potential PET-OMat, finite-difference Hessian to precondition DFT's steps, 3 runs (81 atoms): 71 to 73 s each on 4 vCPUs (AMD EPYC), summing to 3.6 min.", "r²SCAN single point, 7 runs (81 atoms, 75 k-points, spin-polarised): 3.0 to 10 min each on 16 vCPUs (AMD EPYC), summing to 51 min.", "Together these used 15 vCPU-hours."]}}